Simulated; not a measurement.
{"what": "Modifying a surface, as before an etch: O replaced by 2 Br, on a rearranged form of bare β-Ga₂O₃(010)", "coverage": "4 exchanges in the cell, which is 2.9 per nm², or 2 for each (1×1) cell of the unreconstructed face", "series": "The coverage changes, through 1, 4 and 7 in the cell.", "method": "Plane-wave PAW DFT in our DFT code, with a smooth cutoff centred on 570 eV, a Γ-centred 2×2 mesh, a dipole correction, and Gaussian smearing of 0.02 eV, extrapolated to zero. Slabs and gases were relaxed in r²SCAN+rVV10. RPBE, rev-vdW-DF2 and HSE06 are single points on the r²SCAN+rVV10 structures and lattice, and of those only rev-vdW-DF2 has dispersion. The cell keeps the untreated lattice, so a modified layer can be strained. Energies have no zero-point, thermal or spin–orbit terms, and none is a barrier. Each slab's energy had a search for lower electronic states, spin-polarised ones included (a lighter one in HSE06). Each gas is the lowest of a few shapes, in each functional's own lowest spin, which needn't be the measured ground state.", "starting_surface": "Ga₄₈O₇₂, over 137.4 Å². The slab was cut from the bulk crystal, with 6 planes, of which the lowest 2 are held. Its back is bare and relaxed. All that, and any count in its name, describes the surface as it was first made. A further search with nothing added, on learned potentials and then in DFT, found a rearranged form, which is the start here. Its energy against the first, in eV a cell, is -1.19 in r²SCAN+rVV10, -2.11 in RPBE and -1.30 in rev-vdW-DF2. Back bonds broken: 10 Ga–O. New ones: 14 Ga–O. Atoms other than H, N, O, S and halogens that lie over 1.2 Å from the first places that they best match: 4 Ga (up to 4.7 Å). Its top, from which heights count, lies 1.4 Å above the first form's. A real surface needn't have this form.", "search": "Basin hopping with short anneals, on the learned potentials PET-MAD-XS and PET-MAD-S (1.6), which have no spin, tried 8,683 structures, with the added atoms on the surface, in its bonds and beneath it. From the lowest, 200 more were tried on another learned potential. The lowest from a search that began on the surface as it was first made was a start and a candidate too. The lowest structures with other added elements were also tried here, first on a learned potential. The surface's own atoms could move, but none was added or lost beyond the exchange, which fixes only the net composition. A structure didn't count if a molecule had come off, if two like added atoms had bonded, if one lay among the held atoms, or if it stood over 6 Å above the starting top. DFT calculated 21 of them and relaxed 14, with PET-MAD-S choosing the optimiser's steps. The lowest in this cell needn't be the real surface's form, nor one that it can reach.", "known_errors": "This surface's values haven't been checked against measurements. On elemental metals, r²SCAN+rVV10 overbound 14 measured adatoms by a mean 12% of their bonds (0.41 eV), and RPBE erred by 5%. Against nine measured enthalpies of reactions among main-group gases, the bare electronic energies were off by a mean 2% (0.16 eV) in r²SCAN+rVV10, 8% in RPBE, 5% in rev-vdW-DF2 and 2% in HSE06. Against four of tungsten's fluorides, which also lack spin–orbit coupling, r²SCAN+rVV10 overbound by a mean 7% (0.9 eV). Removal energies haven't been checked against measurements, and aren't etch rates. They can jump by several eV between coverages, with how well the hole heals. Of about 1,600 whose remaining atoms another calculation also reached, a fifth were over 10% lower with the rest in its lowest known form. RPBE's removal energies can be far below the others'. In one test each on Si, TiN and HfO₂, relaxing the slabs in RPBE at its own volume raised them by 1, 5 and 19% (up to 0.65 eV), which closed under a fifth of that difference. A second search, twice as hard and from another seed, ended over 0.05 eV a cell above or below the first in 3 of 78 plain overlayers, and in 33 of 76 rebuilt layers. Those 33 differed by a median 3% of the mean reaction energy (0.04 eV), and four by over 10%. On the same structures and one k-point, VASP differed from our DFT code by a mean 0.7% in both 173 reaction energies (0.01 eV) and 100 removal energies (0.03 eV). Lower structures can still have been missed. A rebuilt layer's shift of levels depends on the structure that its search ended in, which all the methods share. In 76 such layers a second search moved it by a mean 22% (0.24 eV) in r²SCAN+rVV10, and by up to 2 eV, with a change of sign. It moved 78 plain overlayers' shifts by a mean 4%, and seven of those by 0.05 to 0.5 eV.", "lowest_structure_in_r²SCAN+rVV10": "Back bonds broken in the cell, besides those of the atoms that were exchanged: 2. Added atoms that lie beneath a neighbour: 0. Atoms other than H, N, O, S and halogens that lie over 1.2 Å from the starting places that they best match: 2 Ga (up to 3.1 Å). New bonds among the surface's own atoms: 2 Ga–O.", "reaction_energies_eV (negative is downhill)": [{"reaction": "O(surface) + 2 HBr(g) → 2 Br(surface) + H₂O(g)", "mean_from_the_starting_surface": {"r²SCAN+rVV10": -2.68, "RPBE": -1.84, "rev-vdW-DF2": -2.41, "HSE06": -2.35}, "methods_on_its_sign": "they agree", "mean_from_1_to_4_in_the_cell": {"r²SCAN+rVV10": -2.44, "RPBE": -1.65, "rev-vdW-DF2": -2.23, "HSE06": -2.1}}, {"reaction": "O(surface) + Br₂(g) → 2 Br(surface) + 1/2 O₂(g)", "mean_from_the_starting_surface": {"r²SCAN+rVV10": -1.24, "RPBE": -0.43, "rev-vdW-DF2": -0.87, "HSE06": -0.83}, "methods_on_its_sign": "they agree"}], "taking_off_an_atom": {"about": "The energy to take one atom of the surface into the gas, alone or with ligands from within 5 Å. PET-MAD-S ranked up to 12 unlike atoms that have enough within that reach, mostly with only their own and the nearest others, and DFT relaxed what the easiest of those left behind. That had no further search, so each value is an upper bound on its reaction's energy in this cell. A lone atom was taken from a modified site. Bonds and moves are net changes, since a like atom can drop into the hole. Only these products were tried.", "from_this_surface": [{"leaves_as": "GaBr₃(g)", "its_unpaired_electrons_in_r²SCAN+rVV10": 0, "energy_eV": {"r²SCAN+rVV10": 3.86, "RPBE": 1.6, "rev-vdW-DF2": 3.28, "HSE06": 2.69}, "methods_on_the_sign": "they agree", "bonds_cut": {"Ga–O": 2, "Ga–Br": 2}, "net_bonds_gained_by_the_rest": {"Ga–O": -1}, "its_ligands": "It had 2 of its 3 ligands, and took 1 from other atoms.", "atoms_tried": 7, "largest_move_of_the_rest_Å": 0.69}]}, "the_modified_layer": {"about": "All in r²SCAN+rVV10, as means over each group. For the surface's own atoms, two numbers are the values before and after the modification. Bonds are judged by distance. A back bond joins two of the starting surface's atoms, other than H and terminal groups, and counts as broken once it's 25% longer or another atom has gone into it. ICOHP (more negative for a stronger covalent bond, and not a bond energy) and the bond order ICOBI come from our DFT code's own, still provisional projection, and compare only between bonds of the same elements. Bader's charges are left out where their basins are in doubt. Löwdin's depend on the projection, and show only trends.", "added_atoms": [{"atoms": "6 Br, bonded to 1 Ga", "height_over_those_Å": 1.6, "Bader_charge_e": -0.53, "Löwdin_charge_e": -0.17, "Br–Ga": {"length_Å": 2.312, "range_Å": [2.27, 2.36], "ICOHP_eV": -6.42, "ICOBI": 0.9}}, {"atoms": "2 Br, bonded to 2 Ga", "height_over_those_Å": 1.77, "Bader_charge_e": -0.44, "Löwdin_charge_e": 0.02, "Br–Ga": {"length_Å": 2.476, "range_Å": [2.39, 2.56], "ICOHP_eV": -4.33, "ICOBI": 0.63}}], "lowest_and_highest_added_atom_over_the_starting_top_Å": [-0.06, 0.86], "mean_distance_to_the_nearest_like_added_atom_Å": {"Br": 3.75}, "the_surface's_atoms": [{"atoms": "6 Ga, bonded to 1 Br of the added atoms", "rise_Å": 0.02, "Bader_charge_e": [1.94, 1.87], "change_of_Löwdin_charge_e": -0.19, "back_bonds_an_atom": {"before": 4.7, "kept": 4.0, "lost_in_the_exchange": 0.7}, "kept_back_bonds": {"to": "O", "length_Å": [1.973, 1.966], "ICOHP_eV": [-4.54, -4.57], "ICOBI": [0.492, 0.479]}}, {"atoms": "2 Ga, bonded to 2 Br of the added atoms", "rise_Å": 0.1, "Bader_charge_e": [1.88, 1.67], "change_of_Löwdin_charge_e": -0.39, "back_bonds_an_atom": {"before": 4.0, "kept": 1.0, "broken": 1.0, "lost_in_the_exchange": 2.0, "new": {"O": 1.0}}, "kept_back_bonds": {"to": "O", "length_Å": [1.915, 1.862], "ICOHP_eV": [-4.46, -5.31], "ICOBI": [0.471, 0.581]}}], "broken_back_bonds_in_the_cell": 2}, "levels_eV": {"about": "The edges are the highest filled and lowest empty levels on the mesh, from the vacuum over the top face. The whole slab's are often states of its untreated back, so the upper half's take only levels with a third or more of their weight above about the starting slab's middle, and can jump by 1 eV or more as a level crosses that share. They are a thin slab's, which may be surface states, and aren't the bulk's ionisation energy or electron affinity.", "edges": {"r²SCAN+rVV10": {"before": {"whole_slab": [-7.34, -5.38], "upper_half": [-7.34, -4.66]}, "after": {"whole_slab": [-7.0, -5.07], "upper_half": [-7.0, -4.09]}}, "HSE06": {"before": {"whole_slab": [-8.12, -5.04], "upper_half": [-8.12, -4.31]}, "after": {"whole_slab": [-7.54, -4.74], "upper_half": [-7.54, -3.76]}}}, "rise_of_the_vacuum_level_over_the_held_atoms'_potential": {"r²SCAN+rVV10": -0.26, "RPBE": -0.22, "rev-vdW-DF2": -0.32, "HSE06": -0.25}}, "other_structures": {"others_that_r²SCAN+rVV10_relaxed_to_within_0.01_to_0.2_eV_a_cell": 4, "some_with_other_sites_or_bonds (which needn't be the next lowest)": [{"r²SCAN+rVV10_energy_above_this_one_eV_a_cell": 0.26, "added_atoms": "4 Br bonded to 1 Ga; 4 Br bonded to 2 Ga. Broken bonds of the surface's own: 0."}]}, "structure": {"about": "Relaxed in r²SCAN+rVV10, in Cartesian Å, and without its 80 deepest atoms.", "cell": [[11.595, 0.0, 0.0], [-2.913, 11.854, 0.0], [0.0, 0.0, 27.0]], "added": ["Br 7.53 8.06 12.02", "Br 1.13 3.80 12.01", "Br 0.41 7.78 11.99", "Br 8.25 4.08 11.99", "Br -0.50 11.73 11.89", "Br 9.24 0.13 11.87", "Br 4.95 3.36 11.11", "Br 3.71 8.52 11.10"], "others": ["Ga 1.27 5.81 10.96", "Ga 7.39 6.05 10.96", "O 2.73 5.65 9.81", "O 5.93 6.22 9.81", "O 8.67 5.79 9.64", "O -0.01 6.08 9.64", "Ga -0.10 11.84 9.62", "Ga 8.78 0.02 9.62", "Ga 3.16 3.71 9.62", "Ga 5.50 8.16 9.62", "O 8.36 1.98 9.51", "O 0.30 9.88 9.51", "O 2.51 1.96 9.50", "O 6.15 9.90 9.50", "Ga 8.72 3.82 9.49", "Ga -0.06 8.04 9.49", "Ga 5.77 5.01 8.37", "Ga 2.89 6.86 8.37", "O 4.41 11.84 8.29", "O 4.27 0.02 8.29", "O -1.44 11.85 8.22", "Ga -0.01 4.90 8.22", "O 10.11 0.01 8.22", "Ga 8.68 6.96 8.22", "O 7.27 3.89 8.19", "O 1.40 7.97 8.19", "O 10.02 3.92 8.13", "O -1.36 7.94 8.13", "O 1.50 3.86 8.11", "O 7.16 8.00 8.11", "O 4.22 4.05 8.09", "O 4.45 7.81 8.09", "Ga 7.21 1.88 8.07", "Ga 1.46 9.98 8.07", "Ga 1.42 1.90 8.02", "Ga 7.25 9.96 8.02"]}, "run_times": ["r²SCAN+rVV10 relaxation of the starting surface in our DFT code, with other functionals' single points, 2 runs (120 atoms): 892 to 924 s each on 16 vCPUs (AMD EPYC, Intel Xeon 6975P-C).", "r²SCAN+rVV10 relaxations of a gas in our DFT code, with other functionals' single points, 5 runs (2 to 4 atoms): 138 to 800 s each on 8 vCPUs (AMD EPYC, Intel Xeon).", "relaxations with the treatment undone, on the learned potential PET-MAD-S (1.6): 127 s on 16 vCPUs (AMD EPYC).", "HSE06 single points in our DFT code, from r²SCAN+rVV10's states, 2 runs (120 to 124 atoms): 2,517 to 2,570 s each on 32 vCPUs (Intel Xeon).", "basin hopping on the learned potentials PET-MAD-XS and PET-MAD-S (1.6), 2 runs (124 atoms): 2,113 to 2,521 s each on 16 vCPUs (AMD EPYC, Intel Xeon).", "random changes to structures, with no calculation: 8 s on 4 vCPUs (Intel Xeon).", "relaxations with a learned potential, and not DFT, 2 runs (124 atoms): 4 to 27 s each on one shared H100.", "r²SCAN+rVV10 relaxations of a coverage's candidates in our DFT code, with other functionals' single points (124 atoms): 2,450 s on 16 vCPUs (AMD EPYC).", "r²SCAN+rVV10 relaxations of the surfaces that products leave behind, in our DFT code, with other functionals' single points (120 atoms): 1,264 s on 16 vCPUs (Intel Xeon)."]}